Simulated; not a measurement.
{"film": "amorphous In–Zn oxide (In:Zn = 1:3)", "defect": "one H in an oxygen vacancy", "method": "Plane-wave PAW DFT in VASP 6.6.1, with the potentials In_d, Ga_d_GW, Zn, O and H, at 450 eV, in a periodic amorphous cell of about 72 metal atoms, made self-consistent at the one k-point (¼, ¼, ¼). Each run begins with a rough one in PBEsol, which in a charged cell gives a BRMIX warning, as it starts from neutral atoms. Every run is a single point at a structure that r²SCAN relaxed in our DFT code, in a cell that a learned potential had quenched. A defect's structure is a minimum from a search about one site. It needn't be the lowest there, nor its charge the stable one. The cell has one defect for about 100 O, and a uniform background cancels any charge. Its O are matched to the perfect film's by the least movement, which also names any vacant site, and a distance from the defect is from the nearest of that site and its H. r²SCAN and LAK are meta-GGAs, and HSE06 is a screened hybrid. A shift is a core electron's binding energy, as XPS sees it, less its element's mean in the perfect cell. An initial-state shift has no hole, and is that of the depth of r²SCAN's 1s level, for the metals too. A shift with the hole comes from the cost in total energy of taking an electron from one atom's O 1s, In 3d, Ga 2p or Zn 2p shell and out of the cell, while the valence electrons relax, without spin, and the atoms and the other core electrons are held. That cost less the 1s level's depth is set against its mean over eight O, or two atoms of that metal, drawn at random from the perfect cell, and the difference is added to the initial-state shift. A defect's cell is aligned with the perfect one on the levels of the half of the atoms that lie furthest from the defect. The atoms described are any hydroxyl's O, the nearest metal to any H on metal and, where electrons are trapped, the nearby metal or pair of metals whose spheres gain most s electrons in r²SCAN. Beside an H, those must also match the metals that hold the electrons in our DFT code. If that leaves no O or no metal, the most changed one is added, which is that within 4 Å whose 1s level the defect moves most, up or down. In, Ga and Zn count as bonded to O within 2.65, 2.35 and 2.5 Å, and to H within 2.45, 2.2 and 2.25, and H to O within 1.3.", "film's_making": "The film is modelled by 7 cubic, periodic and stoichiometric cells of 153 atoms, with no surface and no hydrogen of their own. A learned potential cooled each from a melt, at 30 K/ps from 1,900 to 700 K, at no pressure. Most compositions were cooled more slowly, but those like this one then tend to crystallise. 3 more of this film's cells were dropped for beginning to crystallise. r²SCAN relaxed the cells to zero pressure, though a cube keeps a shear stress of about 1 GPa, and aged them: it put a vacancy (neutral, and +2) or a proton at each O, or a hydride beside each metal atom, relaxed, undid that and relaxed again, and kept any form that was over 0.04 eV lower with no O–O or metal–metal bond. A wider search can still find lower ones. A sputtered or ALD film isn't made so, and its structure may differ.", "known_errors": "An initial-state shift can have the wrong sign beside a defect: in our first 450 or so defects, r²SCAN's hole added 0.4 to 1.0 eV at a hydroxyl, and took 0.3 to 1.0 eV from a metal with trapped electrons, 0.2 ± 0.1 from a hydride's metal and 0.1 ± 0.2 from an O beside a vacancy. Beside a charged defect that was alone, with no free carriers, the shifts would be roughly 0.2 eV higher for each positive charge and lower for each negative one, which can be 100% of them, and that isn't added. The few drawn atoms leave the zero of the shifts with a hole unsure by about 0.04 eV, or 8% of a shift of 0.5 eV. In five defects' cells, a cutoff of 600 eV or four k-points moved r²SCAN's shifts by at most 0.01 eV, or 2% of their mean size. Between gases, such shifts were within about 5% of those of PySCF with all electrons, though each metal had only two or three gases. No larger cell was tried, and no second code has repeated a film.", "lab_check": "Against hydroxyls' measured O 1s shifts in eight crystalline hydroxides and oxyhydroxides, r²SCAN's were 14% (0.16 eV) off on average, mostly too small, which passes our bar of 25%. LAK's and HSE06's were 12% off. In amorphous InGaZnO₄, ZnGa₂O₄ and ZnAl₂O₄, seven separations of O 1s from a metal's line, less the same in that metal's own oxide, were 92% (0.23 eV) off in r²SCAN, which misses that bar, though the sources themselves scatter by 0.1 to 0.3 eV. The shifts of metal–metal bonds in GaSe and InSe had the right sign and were 33% too small, but are too few for a test. No shift at a vacancy or a hydride was checked.", "series": "XPS shifts: single H atoms in oxygen vacancies in amorphous In–Zn oxide (In:Zn = 1:3)", "cell": {"name": "cell 3, site 128", "atoms_with_no_defect": "In18 Zn54 O81", "side_Å": 12.39, "film's_density_g/cm³": 6.03}, "charge": "−1", "hydrogen_is": "H on metal", "metals_about_the_vacant_site_in_the_perfect_film": "InZn3", "atoms_within_4_Å_of_the_defect_or_described_below,_by_their_numbers_in_this_cell,_xyz_in_Å": "the vacant site: 1.06 2.30 -3.24; H 152: 0.00 0.00 0.00; In 5: 0.38 1.23 -2.59; Zn 64: 0.13 -1.37 0.74; Zn 56: 2.60 3.10 -3.55; In 11: -1.55 1.15 0.80; Zn 26: 0.77 4.00 -1.99; O 125: 1.76 1.01 -1.01; O 140: -1.43 1.46 -1.36; O 135: -1.81 -0.97 1.44; Zn 65: 1.55 2.01 0.53; O 117: 0.12 1.99 1.88; Zn 59: -0.25 1.78 -5.60; O 108: 1.80 5.01 -3.41; O 100: -1.14 0.60 -4.31; O 122: -0.44 3.74 -5.43; O 99: 1.62 0.44 -5.60; O 90: -0.09 -3.09 -0.20; Zn 44: 2.92 -0.42 -0.93; O 73: 1.69 -1.91 1.76; O 128: 3.79 3.16 -1.98; O 144: -1.05 4.48 -2.34; O 81: 0.96 -0.95 -3.01; Zn 71: 2.57 -0.47 -4.08; O 86: 3.53 2.98 -5.28; Zn 62: 0.79 5.14 -5.04; Zn 28: -3.04 0.39 -1.65; O 109: 1.26 3.97 -0.14; In 15: 0.98 -2.94 -2.10; Zn 37: -1.94 4.32 -4.25; O 149: 3.91 -0.11 -2.68; O 151: -3.67 0.96 0.20; In 7: -2.04 -3.17 -0.93; O 111: -3.33 -1.61 -1.22; O 113: 2.82 -2.42 -1.18; Zn 41: -2.26 3.29 -1.41; Zn 70: -2.01 -0.56 3.33; Zn 29: -3.56 -1.48 0.76; Zn 27: 0.09 1.30 3.72", "about_this_form": ["A wider search in r²SCAN has since found a lower form at this site and charge.", "In r²SCAN this form's highest filled level lies over the conduction edge or within 0.3 eV of it, so in a larger cell the band may take its electrons.", "Its H is bonded as at charge +1, and metals nearby trap the two further electrons. Except in Ga-rich films with no In, such forms nearly always lie over their site's form at +1 in HSE06, even with the Fermi level at the conduction edge."], "atoms": [{"line": "O 1s of atom 125", "is": "the most changed O within 4 Å", "neighbours_(and_how_many_O_each_metal_has)": "Zn at 1.84 Å (4 O), Zn at 1.84 Å (4 O), In at 2.11 Å (4 O); H at 2.26 Å", "from_the_defect_Å": 2.26, "in_the_perfect_film": "Zn at 1.94 Å (4 O), Zn at 1.96 Å (4 O), Zn at 2.03 Å (4 O), In at 2.19 Å (5 O)", "moved_from_there_Å": 1.18, "initial-state_shift_in_r²SCAN_eV": -1.11, "of_which_the_change_from_the_perfect_film_eV": -1.66, "shift_with_the_hole_eV": {"r²SCAN": -1.17, "LAK": -1.21, "HSE06": -1.26}}, {"line": "Zn 2p of atom 64", "is": "the nearest metal to an H on metal", "neighbours": "O at 1.94, 1.96 and 2.10 Å; H at 1.57 Å; nearest metal Zn at 2.82 Å", "from_the_defect_Å": 1.57, "in_the_perfect_film": "O at 1.93, 1.99, 1.99 and 2.03 Å; nearest metal Zn at 2.89 Å", "moved_from_there_Å": 0.18, "initial-state_shift_in_r²SCAN_eV": 0.37, "of_which_the_change_from_the_perfect_film_eV": 0.27, "shift_with_the_hole_eV": {"r²SCAN": -0.07, "LAK": -0.12, "HSE06": -0.09}}, {"line": "In 3d of atom 5", "is": "a metal with a share of the trapped electrons", "neighbours": "O at 2.11, 2.21, 2.30 and 2.38 Å; nearest metal Zn at 2.86 Å", "from_the_defect_Å": 1.42, "in_the_perfect_film": "O at 2.03, 2.10, 2.14, 2.19 and 2.24 Å; nearest metal Zn at 2.90 Å", "moved_from_there_Å": 0.61, "s_electrons_gained_in_r²SCAN": 0.11, "initial-state_shift_in_r²SCAN_eV": 0.09, "of_which_the_change_from_the_perfect_film_eV": 0.1, "shift_with_the_hole_eV": {"r²SCAN": -0.54, "LAK": -0.57, "HSE06": -0.63}}], "other_atoms_within_4_Å": {"columns": "the atom (and its neighbours), its distance from the defect in Å, its initial-state shift in r²SCAN, and the change in that from the perfect film, in eV", "rows": ["Zn 56 (3 O, was 4 O) 1.77 0.58 0.74", "In 11 (6 O and 1 H, was 6 O) 2.09 0.16 0.19", "Zn 26 (3 O, was 4 O) 2.13 0.42 0.81", "O 140 (In2Zn2) 2.45 -0.03 -0.40", "O 135 (InZn3) 2.51 -0.18 -0.48", "Zn 65 (4 O) 2.59 -0.28 -0.36", "O 117 (In2Zn2) 2.74 0.16 -0.01", "Zn 59 (4 O, was 5 O) 2.75 0.14 0.20", "O 108 (InZn3) 2.81 0.19 0.21", "O 100 (InZn3) 2.97 -0.14 -0.11", "O 122 (Zn4) 3.02 -0.42 0.12", "O 99 (InZn3) 3.06 0.41 -0.03", "O 90 (In2Zn2) 3.09 0.33 0.01", "Zn 44 (4 O) 3.09 -0.40 -0.34", "O 73 (InZn3) 3.09 -0.10 0.04", "O 128 (Zn4) 3.13 -0.46 0.01", "O 144 (Zn4) 3.16 -0.21 0.10", "O 81 (In2Zn2) 3.27 -0.21 -0.25", "Zn 71 (4 O) 3.27 0.18 0.00", "O 86 (In2Zn2) 3.28 -0.05 0.04", "Zn 62 (4 O) 3.37 -0.09 0.11", "Zn 28 (4 O) 3.48 0.03 -0.10", "O 109 (InZn3) 3.52 -0.23 -0.14", "In 15 (6 O) 3.74 0.00 0.14", "Zn 37 (5 O) 3.75 -0.64 0.04", "O 149 (Zn4) 3.78 -0.45 -0.28", "O 151 (InZn3, was InZn4) 3.80 -0.21 -0.13", "In 7 (5 O) 3.88 0.32 0.03", "O 111 (In2Zn2) 3.90 0.16 0.00", "O 113 (In2Zn2) 3.90 -0.04 0.08", "Zn 41 (5 O) 3.91 -0.38 -0.11", "Zn 70 (4 O) 3.93 0.06 -0.11", "Zn 29 (4 O, was 5 O) 3.93 0.11 -0.22", "Zn 27 (4 O) 3.94 -0.25 0.12"]}, "initial-state_shifts_in_r²SCAN_of_the_cell's_80_O": {"mean_change_from_the_perfect_film_of_the_19_within_4_Å_eV": -0.15, "greatest_eV": {"here": 0.56, "at_the_same_sites_in_the_perfect_film": 0.59}, "number_over_+0.8_eV": {"here": 0, "at_the_same_sites_in_the_perfect_film": 0}}, "rough_addition_to_the_shifts_beside_the_defect_if_it_were_alone,_with_no_background_or_free_carriers,_as_a_point_charge_in_the_film's_calculated_static_permittivity_eV": -0.21, "mean_seconds_for_one_hole_on_16_vCPUs,_with_the_last_two_starting_from_r²SCAN's_orbitals": {"the start in PBEsol": 171, "r²SCAN": 269, "LAK": 303, "HSE06": 1739}, "run_times": ["r²SCAN ground state, with core levels and field gradients, in VASP, 2 runs (153 atoms): 362 to 476 s each on 16 vCPUs (AMD EPYC).", "single points with a core hole in r²SCAN, then LAK, then HSE06, in VASP, 3 runs (153 atoms): 2,283 to 2,847 s each on 16 vCPUs (AMD EPYC, Intel Xeon).", "LAK ground state, with core levels and field gradients, in VASP (153 atoms): 592 s on 16 vCPUs (Intel Xeon).", "HSE06 ground state, with core levels and field gradients, in VASP (153 atoms): 2,788 s on 16 vCPUs (AMD EPYC)."]}